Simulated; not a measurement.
{"formula": "Nb5Si3", "space_group": "P6_3/mcm", "property": "optical response and colour of a metal", "method": {"name": "r²SCAN", "program": "dft", "known_error": "In our tests on 21 metals, its reflectance near 633 nm missed the measured one by 4 percentage points in the median, but by 19 to 28 in copper, TiN and AuAl₂, and in an earlier test by 38 in VN."}, "notes": ["The spectrum is that of independent particles, without local fields or spin–orbit coupling. The free electrons' damping isn't calculated, but taken as 0.1 eV. The transitions between bands are smeared by 0.1 eV, and their lifetimes, which would smooth peaks and dips, are left out.", "A reflectance is a flat surface's at normal incidence, and the colour is that of its mirror reflection in daylight. They and ε are means over polarisations. The film is free-standing and has that mean ε, and the sunlight is AM1.5G. The sphere is far smaller than the wavelength, and a value for a range is a mean over photon energy. The dip is the lowest clear local minimum from 390 to 750 nm, and its place is only rough.", "The lowest plasmon is taken as the first energy at which ε₁ rises through zero with an ε₂ under 2, or under 5 if that zero is sharp. The strongest peak of energy loss can lie far higher. Over 8 eV ε₁ often grazes zero, so the plasmon can be many eV wide, and another zero could have counted. Its energy hasn't been tested against measurement.", "The remaining notes are on the crystal's structure and ground state.", "A real form can lie above another if it is made at high pressure or temperature. DFT can also misrank two forms, as r²SCAN puts rutile above anatase, and hcp Co above bcc."], "structure": {"cell": {"a": 7.556, "c": 5.25}, "sites": [["Nb", "4d", "1/3", "2/3", 0], ["Nb", "6g", 0.2507, 0, 0.25], ["Si", "6g", 0.6071, 0, 0.25]], "relaxed_in": "r²SCAN", "starting_structure": "a calculated one from the Materials Project"}, "values": {"unscreened_plasma_energy_of_free_electrons_eV": 2.38, "least_unscreened_plasma_energy_over_polarisations_eV": 2.08, "polarisation_of_plasmon_and_onset": "along c", "lowest_plasmon_eV": 20.37, "interband_onset_eV": null, "reflectance_percent": {"450 nm": 49, "550 nm": 56, "633 nm": 57, "650 nm": 56}, "permittivity_at_633_nm": {"ε1": 4.5, "ε2": 28}, "dip_in_reflectance": {"wavelength_nm": 450, "reflectance_percent": 49}, "interband_ε2": {"0.5 eV": 70, "0.75 eV": 60, "1 eV": 44, "1.25 eV": 34, "1.5 eV": 29, "2 eV": 28, "3 eV": 18, "5 eV": 10}, "colour_CIELAB": {"L*": 79, "a*": 0, "b*": 6, "C*": 6}, "sunlight_absorbed_by_an_opaque_piece_percent": 42, "daylight_through_a_10_nm_film_percent": 19, "width_of_hyperbolic_range_eV": 0.0, "absorption_of_a_small_sphere_in_water_um2_per_um3": {"400 to 700 nm": 12, "700 to 1350 nm": 4.3}, "mean_interband_ε2_from_800_to_2500_nm": 46}, "ground_state": {"method": "r²SCAN", "program": "dft", "energy_above_hull_meV_per_atom": 107, "magnetic_order": "none"}, "notes_on_the_results": {"notes": ["The free electrons' plasma energy is 2.38 eV (2.1 across c and 2.9 along c). The plasmon is given for light polarised along c, where the crystal conducts best. That polarisation's ε₁ first rises through zero at 0.37 eV, but with an ε₂ of 97 that is too damped to count as a plasmon. The lowest zero that is sharp, or has little loss, is the plasmon at 20.37 eV.", "For light polarised along c, the ε₂ of the transitions between bands is already over 1 at 0.3 eV, the lowest energy that is looked at, so no onset is given. A clear window, in which it stays under 1 just above the plasmon, is looked for only where the plasmon lies under 5 eV.", "Between 0.5 and 5 eV, a small sphere of it in water absorbs with its most prominent peak at 4.64 eV, where its cross-section for each volume is 52 μm² per μm³ and ε is −0.93 + 8.2i for the polarisation that absorbs most. The sphere's plasmon needs ε₁ near −3.5 and a small ε₂.", "From 5.25 eV to 5.86 eV, ε₁ is negative for one polarisation and positive for another, and that is the widest of several such stretches. But to count as hyperbolic it has to be larger in size than ε₂ in both, and no such range is 0.05 eV wide. Within that stretch it comes nearest at 5.68 eV, where ε is 1.5 + 9.5i across c and −2.4 + 11i along c.", "The remaining notes are on the crystal's structure and ground state.", "The crystal lies 107 meV per atom above another structure of this formula, a measured one (COD 1528784) in space group I4/mcm."]}, "run_times": {"this_property": ["r²SCAN single point with independent-particle optics (16 atoms, 324 k-points, 128 empty bands): 18 min on 4 vCPUs (AMD EPYC)."]}}